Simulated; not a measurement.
{"formula": "K2In2SnO6", "space_group": "C2/m", "property": "Mössbauer parameters", "of": {"nucleus": "119Sn"}, "method": {"name": "r²SCAN", "program": "dft", "known_error": "In our tests its isomer shifts missed 27 measured ones by 0.12 mm/s on average, and its splittings were typically a quarter off, and too large for tin(II)."}, "notes": ["The parameters are for atoms at rest. Velocities are for the γ ray of 23.87 keV. The splitting has the sign of eQVzz, for the excited level's tabulated quadrupole moment Q of −132 mb (Stone, IAEA, INDC(NDS)-0833, 2021).", "The isomer shift is against CaSnO₃ or SnO₂, from the density at the nucleus by a straight line that is fitted to the measured shifts of 27 sites. How well it ranks similar crystals hasn't been tested.", "Spin–orbit coupling is left out, which can move the gradients at and beside In and Sn. In our tests it moved some heavy elements' by next to nothing, and Bi's in Bi₂Se₃ by over half.", "The remaining notes are on the crystal's structure and ground state.", "The gap in r²SCAN is typically 20 to 30% too narrow, by our tests."], "values": {"sites": {"Sn": {"isomer_shift_mm_per_s": 0.29, "quadrupole_splitting_mm_per_s": -0.54, "Vzz_1e21_V_per_m2": 6.51, "asymmetry": 0.17, "Vzz_axis": "at 66° to its shortest bond (to O)"}}}, "structure": {"cell": {"a": 5.625, "b": 9.681, "c": 6.549, "beta": 107.15}, "sites": [["K", "4g", 0, 0.17, 0], ["In", "4h", 0, 0.3347, 0.5], ["Sn", "2c", 0, 0, 0.5], ["O", "4i", 0.2563, 0, 0.3254], ["O", "8j", 0.218, 0.1615, 0.6756]], "relaxed_in": "r²SCAN", "starting_structure": "a calculated one from the Alexandria database"}, "ground_state": {"method": "r²SCAN", "program": "dft", "energy_above_hull_meV_per_atom": 0, "magnetic_order": "none"}, "notes_on_the_results": {"notes": ["By Löwdin's projections, Sn's valence shell holds 0.84 s and 1.50 p electrons, of which the p orbital along the axis of Vzz holds 0.51 electrons, and the two across it 0.50 each on average. These counts move charge from anions to cations, so they compare only between sites with like neighbours, and to about 0.03 electron. In our tests an imbalance of under 0.2 electron followed the gradient poorly. In a few test crystals an s electron was worth about +3.6 mm/s of shift, and a p electron −0.4."]}, "run_times": {"this_property": ["r²SCAN single point with electric field gradients (11 atoms, 245 k-points): 24 s on 4 vCPUs (Intel Xeon).", "r²SCAN single point (11 atoms, 245 k-points): 30 s on 4 vCPUs (Intel Xeon).", "Together these used 3.6 vCPU-minutes."]}}